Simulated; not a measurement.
{"formula": "Cu2Au5Zn2", "space_group": "C2/m", "property": "Bader charges", "method": {"name": "r²SCAN, with Bader's analysis of the density", "program": "our DFT code", "known_error": "In our tests on over 100 crystals, our DFT code's and VASP's mean charges of an element differed by 0.01 e in the median, and by about 0.3 e at most, in perchlorates, where our DFT code's match a calculation with all the electrons."}, "notes": ["Sites are numbered by element in the order of the structure's list, and are given only where an element's atoms differ by 0.05 e or more.", "A Bader charge is not an oxidation state: in a salt it's usually smaller, and in an alloy it also counts how the atoms share the space.", "Our own script averages the atoms' charges, and gives any maximum of the density on a bond between two like atoms of a non-metal or metalloid to those atoms.", "Electrons between the atoms, as in an electride, count as an atom's unless the density has a maximum there.", "The values leave out spin–orbit coupling."], "values": {"mean_charges_e": {"Cu": 0.34, "Au": -0.39, "Zn": 0.63}, "charges_of_unlike_sites_e": {"Au1": -0.37, "Au2": -0.44, "Au3": -0.35}, "mean_basin_volumes_Å3": {"Cu": 11.2, "Au": 19.8, "Zn": 10.8}}, "structure": {"cell": {"a": 12.879, "b": 4.374, "c": 5.318, "beta": 107.3}, "sites": [["Cu", "4i", 0.2066, 0, 0.2615], ["Au", "2a", 0, 0, 0], ["Au", "4i", 0.1736, 0, 0.7298], ["Au", "4i", 0.4071, 0, 0.615], ["Zn", "4i", 0.3829, 0, 0.0807]], "relaxed_in": "r²SCAN", "starting_structure": "a calculated one from the Alexandria database"}, "ground_state": {"method": "r²SCAN", "program": "our DFT code", "energy_above_hull_meV_per_atom": 25, "magnetic_order": "none"}, "run_times": {"this_property": ["Our DFT code, r²SCAN single point with Bader charges (9 atoms, 588 k-points): 19 s on 16 vCPUs (AMD EPYC)."]}}